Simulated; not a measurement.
{"formula": "ZnSnSbP", "space_group": "Cc", "property": "electronic permittivity and Born charges", "method": {"name": "HSE06 perturbation theory, with the ions held, on the structure from r²SCAN+rVV10", "program": "dft", "known_error": "In our tests of HSE06 on 19 crystals without moments, the electronic permittivity was typically 2% from the measured one, and at worst 35% too low."}, "notes": ["The structure's stability wasn't tested in HSE06.", "The values leave out spin–orbit coupling.", "The remaining notes are on the crystal's structure and ground state.", "Without spin–orbit coupling, a narrow gap in r²SCAN+rVV10 of a compound of Sb, Te, Hg or Tl can be too wide as well as too narrow."], "caution": "Some of these results are doubtful; see the notes after them.", "structure": {"cell": {"a": 8.429, "b": 8.431, "c": 7.268, "beta": 125.34}, "sites": [["Zn", "4a", 0, 0.1494, 0], ["Sn", "4a", 0.0378, 0.3886, 0.5008], ["Sb", "4a", 0.1316, 0.1097, 0.7513], ["P", "4a", 0.1564, 0.3652, 0.2499]], "relaxed_in": "r²SCAN+rVV10", "starting_structure": "a calculated one from the Open Quantum Materials Database"}, "values": {"electronic_permittivity": null, "refractive_index": null, "principal_refractive_indices": null, "birefringence": null, "reflectance_below_the_gap": null, "electronic_polarisability_Å3_per_formula_unit": null, "electronic_permittivity_tensor": null, "born_charges_e": null}, "ground_state": {"method": "r²SCAN+rVV10", "program": "dft", "energy_above_hull_meV_per_atom": 24, "magnetic_order": "none"}, "notes_on_the_results": {"notes": ["The numbers that follow are only as calculated, and are too unsure to count as results. The response to a field didn't converge with the k-points of our usual mesh, and no finer one was run.", "Electronic permittivity ε∞, with the ions held: 11.27 along b, and from 10.68 to 11.94 in the plane of a and c, with a mean of 11.30. Well below the gap and above the vibrations, the mean gives a refractive index of 3.361, and the birefringence is 0.189.", "Born charges in e, as means over directions: Zn +1.76, Sn +2.18, Sb −1.41 (principal values −2.03, −1.39 and −0.81), P −2.53 (principal values −2.77, −2.55 and −2.26).", "Where the gap without exact exchange is narrow or closed, as it is here, HSE06's electronic permittivity can be far off."]}, "run_times": {"this_property": ["HSE06 single point (8 atoms, 36 k-points): 14 s on 16 vCPUs (AMD EPYC).", "HSE06 DFPT permittivity and Born charges with their ground state (8 atoms, 36 k-points): 21 min on 16 vCPUs (Intel Xeon).", "Together these used 5.7 vCPU-hours."]}}